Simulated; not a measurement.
{"formula": "La2TeO6", "space_group": "P2_12_12_1", "property": "lattice thermal conductivity", "of": {"temperature_K": 600}, "method": {"name": "the phonons' Boltzmann equation with three-phonon, four-phonon and isotope scattering, and wave-like tunnelling between branches, on forces from r²SCAN", "program": "The DFT code, phono3py 4.13 and FourPhonon 1.3, with our own scripts for the force constants", "known_error": "In our test of r²SCAN near 300 K on 44 crystals that are bonded in three dimensions, it lay typically 13% above single crystals' measured values and 50% above polycrystals', and one in ten was off by a factor of 2."}, "notes": ["The crystal is taken as perfectly ordered, and any mixing of its elements on one kind of site, as in a solid solution, would usually lower the conductivity, and greatly if their masses differ widely.", "The conductivity is a mean over directions, for the perfect lattice as it is at 0 K, whether or not that survives to this temperature.", "The force constants were fitted to the forces in 70 randomly displaced supercells, with Born charges found by perturbation theory with r²SCAN.", "The strongest bonds set the cubic forces' share, which says little of a loosely held atom.", "The carriers' medians are weighted by the heat that each mode carries, and that of the free path needn't be the product of the other two. These medians follow whichever modes still carry the heat, so more scattering can raise them.", "Branches are counted from the lowest at each wavevector.", "The phonons' mesh has 175 wavevectors, and a listed mode's share of the heat is that of all its equivalent wavevectors together. The modes nearest Γ also stand for the longer waves that the mesh misses, so their shares, and those of the lowest frequencies, depend on the mesh.", "Tunnelling between branches is in the conductivity, and is left out of the shares of the heat and of the medians.", "The grains' walls are taken to scatter every phonon. The values by axis within one grain have the bulk crystal's tunnelling.", "An element's sites are numbered in the order in which the structure lists them.", "Wavevectors q are in the reciprocal axes of the conventional cell.", "The values leave out spin–orbit coupling.", "The remaining notes are on the crystal's structure and ground state.", "The gap in r²SCAN is typically 20 to 30% too narrow, by our tests."], "caution": "The crystal's structure or ground state is in some doubt; see the notes after the results.", "values": {"conductivity_W_per_m_K": 1.7, "conductivity_by_axis_W_per_m_K": {"a": 1.8, "b": 1.7, "c": 1.6}, "isotopically_pure_conductivity_W_per_m_K": 1.7, "conductivity_in_100_nm_grains_W_per_m_K": 1.4, "conductivity_by_axis_within_one_100_nm_grain_W_per_m_K": {"a": 1.5, "b": 1.4, "c": 1.4}, "frequency_below_which_heat_is_carried_in_100_nm_grains_cm-1": {"50%": 47, "90%": 145}, "percent_of_heat_by_the_lowest_three_branches_in_100_nm_grains": 70, "lattice_thermal_diffusivity_mm2_per_s": 0.67, "isochoric_heat_capacity_MJ_per_m3_K": 2.55, "heat_carriers": {"median_free_path_nm": 20, "median_speed_km_per_s": 2.5, "median_lifetime_ps": 7.2, "percent_of_heat_capacity_that_carries_half_the_heat": 0.43}, "frequency_below_which_heat_is_carried_cm-1": {"50%": 45, "90%": 110}, "percent_of_heat_by_frequency_cm-1": {"0 to 50": 62, "50 to 100": 27, "100 to 150": 4, "150 to 200": 1, "200 to 250": 0, "250 to 300": 0, "300 to 350": 0, "over 350": 5}, "percent_of_heat_by_branch": {"1": 29, "2": 25, "3": 22, "4": 4, "5": 3, "6": 2, "7 to 108": 15}, "modes_that_carry_the_most_heat": [{"branch": 3, "at": "q = (1/7, 0, 0)", "equivalent_wavevectors": 2, "frequency_cm-1": 47, "speed_km_per_s": 5.2, "lifetime_ps": 9.8, "percent_of_heat": 4.1}, {"branch": 1, "at": "q = (1/7, 1/5, 1/5)", "equivalent_wavevectors": 8, "frequency_cm-1": 32, "speed_km_per_s": 2.4, "lifetime_ps": 15, "percent_of_heat": 3.4}, {"branch": 3, "at": "q = (0, 1/5, 0)", "equivalent_wavevectors": 2, "frequency_cm-1": 36, "speed_km_per_s": 5.0, "lifetime_ps": 11, "percent_of_heat": 3.4}, {"branch": 3, "at": "q = (0, 0, 1/5)", "equivalent_wavevectors": 2, "frequency_cm-1": 33, "speed_km_per_s": 5.0, "lifetime_ps": 13, "percent_of_heat": 3.3}, {"branch": 3, "at": "q = (0, 1/5, 1/5)", "equivalent_wavevectors": 4, "frequency_cm-1": 47, "speed_km_per_s": 4.6, "lifetime_ps": 7.1, "percent_of_heat": 3.0}, {"branch": 1, "at": "q = (0, 1/5, 1/5)", "equivalent_wavevectors": 4, "frequency_cm-1": 26, "speed_km_per_s": 2.8, "lifetime_ps": 18, "percent_of_heat": 2.9}, {"branch": 2, "at": "q = (1/7, 1/5, 0)", "equivalent_wavevectors": 4, "frequency_cm-1": 31, "speed_km_per_s": 2.7, "lifetime_ps": 16, "percent_of_heat": 2.7}, {"branch": 1, "at": "q = (1/7, 0, 1/5)", "equivalent_wavevectors": 4, "frequency_cm-1": 28, "speed_km_per_s": 2.5, "lifetime_ps": 19, "percent_of_heat": 2.7}], "heat_capacity_weighted_anharmonic_linewidth_percent_of_frequency": 3.9, "cubic_forces_at_classical_thermal_displacements_percent_of_harmonic": 20, "four_phonon_percent_of_heat_carrying_phonons_scattering": 7, "tunnelling_percent_of_conductivity": 27}, "structure": {"cell": {"a": 5.527, "b": 9.481, "c": 10.396}, "sites": [["La", "4a", 0.0266, 0.1049, 0.4555], ["La", "4a", 0.0283, 0.2179, 0.8588], ["Te", "4a", 0.0407, 0.496, 0.3603], ["O", "4a", 0.0671, 0.8535, 0.0202], ["O", "4a", 0.1678, 0.9462, 0.2788], ["O", "4a", 0.176, 0.6341, 0.2472], ["O", "4a", 0.2018, 0.6371, 0.8252], ["O", "4a", 0.2157, 0.1115, 0.064], ["O", "4a", 0.2469, 0.5843, 0.491]], "relaxed_in": "r²SCAN", "starting_structure": "a calculated one from the Materials Project"}, "ground_state": {"method": "r²SCAN", "program": "dft", "energy_above_hull_meV_per_atom": 0, "magnetic_order": "none"}, "notes_on_the_results": {"notes": ["The conductivity would be 6% higher without four-phonon scattering, and unchanged in the relaxation-time approximation.", "Our own correction for the longest sound waves, which phono3py's mesh samples poorly, gives 14% of the conductivity.", "Tunnelling isn't calculated again for the mean values without four-phonon scattering, with one isotope of each element and in grains, but is held at 0.46 W/(m K).", "By the fitted force constants, the lowest optical mode at Γ is 61 cm⁻¹, moving the atoms mostly along c, with 50% of its kinetic energy on La (34% on La1 and 15% on La2), 28% on Te and 22% on O; and the lowest mode of the waves that double the cell, at q = (0, 0, 1/2), is 41 cm⁻¹, moving the atoms mostly along b, with 58% of its kinetic energy on La (31% on La1 and 27% on La2), 24% on Te and 18% on O.", "A separate calculation of its harmonic spectrum, by frozen waves, found no imaginary mode at its own wavevectors.", "The remaining notes are on the crystal's structure and ground state.", "Learned potentials relaxed some other structures of this formula and put them higher, and DFT didn't calculate them, so one may still be lower."]}, "run_times": {"this_property": ["Drawing of randomly displaced supercells: 5 s on 4 vCPUs (AMD EPYC).", "r²SCAN single point, 74 runs: from 13 s (108 atoms, 3 k-points) to 93 s (180 atoms, 3 k-points) on 16 vCPUs (AMD EPYC), summing to 43 min.", "r²SCAN DFPT permittivity and Born charges with their ground state (36 atoms, 24 k-points, further k-points of its own for the field's response): 38 s on 16 vCPUs (AMD EPYC).", "phono3py and FourPhonon, phonon Boltzmann transport with three-phonon scattering and randomly sampled four-phonon processes, after a fit of force constants to given forces (36 atoms, 175 three-phonon q-points): 10 min on 16 vCPUs (AMD EPYC).", "Together these used 14 vCPU-hours."]}}